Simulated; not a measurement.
{"formula": "Rb2GaF5", "space_group": "P4/mmm", "property": "electric field gradients and quadrupole couplings", "method": {"name": "r²SCAN", "program": "dft", "known_error": "In our tests on 74 crystals, 83 quadrupole couplings of various elements lay typically 10% from the measured ones, and within 25% four times in five, though small ones can be far off."}, "notes": ["The gradients are for atoms at rest. Vzz is the tensor's principal value of largest size. A coupling is the size of eQVzz/h, for the isotope's tabulated quadrupole moment Q (Stone, IAEA, INDC(NDS)-0833, 2021). A site's number counts its element's sites in the structure's order.", "The remaining notes are on the crystal's structure and ground state.", "The gap of a halide in r²SCAN is typically 25 to 35% too narrow, by our tests."], "caution": "The crystal's structure or ground state is in some doubt; see the notes after the results.", "values": {"sites": {"Rb": {"Vzz_1e21_V_per_m2": 3.91, "asymmetry": 0.03, "isotope": "87Rb", "quadrupole_coupling_size_MHz": 12.6, "highest_NQR_line_MHz": 6.31}, "Ga": {"Vzz_1e21_V_per_m2": 8.35, "asymmetry": 0.0, "Vzz_axis": "along c (towards a neighbouring F)", "isotope": "69Ga", "quadrupole_coupling_size_MHz": 34.5, "highest_NQR_line_MHz": 17.3}, "F1": {"Vzz_1e21_V_per_m2": 12.3, "asymmetry": 0.0}, "F2": {"Vzz_1e21_V_per_m2": 8.77, "asymmetry": 0.1}}}, "structure": {"cell": {"a": 6.188, "c": 3.912}, "sites": [["Rb", "2e", 0, 0.5, 0.5], ["Ga", "1a", 0, 0, 0], ["F", "1b", 0, 0, 0.5], ["F", "4j", 0.2136, 0.2136, 0]], "relaxed_in": "r²SCAN", "starting_structure": "a calculated one, made by putting other elements into a structure from the Materials Project or the Crystallography Open Database and relaxing it with the learned potential PET-OMat"}, "ground_state": {"method": "r²SCAN", "program": "dft", "energy_above_hull_meV_per_atom": 8, "magnetic_order": "none"}, "notes_on_the_results": {"notes": ["By Löwdin's projections, Ga's p orbital along the axis of Vzz holds 0.39 electrons, and the two across it 0.40 each on average. These counts move charge from anions to cations, so they compare only between sites with like neighbours, and to about 0.03 electron. In our tests an imbalance of under 0.2 electron followed the gradient poorly.", "The remaining notes are on the crystal's structure and ground state.", "The crystal lies 8 meV per atom above another structure of this formula, one built by analogy with a form of Rb₂CrF₅, in space group Pnma."]}, "run_times": {"this_property": ["r²SCAN single point with electric field gradients (8 atoms, 250 k-points): 8 s on 4 vCPUs (Intel Xeon).", "r²SCAN single point (8 atoms, 250 k-points): 18 s on 4 vCPUs (Intel Xeon).", "Together these used 1.7 vCPU-minutes."]}}